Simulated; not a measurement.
{"formula": "Ba11Cd8Bi14", "space_group": "C2/m", "property": "Bader charges", "method": {"name": "r²SCAN+rVV10, with Bader's analysis of the density", "program": "our DFT code", "known_error": "In our tests on over 100 crystals, our DFT code's and VASP's mean charges of an element differed by 0.01 e in the median, and by about 0.3 e at most, in perchlorates, where our DFT code's match a calculation with all the electrons."}, "notes": ["Sites are numbered by element in the order of the structure's list, and are given only where an element's atoms differ by 0.05 e or more.", "A Bader charge is not an oxidation state: in a salt it's usually smaller, and in an alloy it also counts how the atoms share the space.", "Our own script averages the atoms' charges, and gives any maximum of the density on a bond between two like atoms of a non-metal or metalloid to those atoms.", "Electrons between the atoms, as in an electride, count as an atom's unless the density has a maximum there.", "The values leave out spin–orbit coupling."], "values": {"mean_charges_e": {"Ba": 1.28, "Cd": 0.08, "Bi": -1.05}, "charges_of_unlike_sites_e": {"Ba1": 1.28, "Ba2": 1.28, "Ba3": 1.27, "Ba4": 1.3, "Ba5": 1.21, "Ba6": 1.32, "Cd1": 0.08, "Cd2": 0.04, "Cd3": 0.07, "Cd4": 0.13, "Bi1": -1.03, "Bi2": -1.07, "Bi3": -0.71, "Bi4": -1.02, "Bi5": -1.12, "Bi6": -1.13, "Bi7": -1.28}, "mean_basin_volumes_Å3": {"Ba": 30.3, "Cd": 26.6, "Bi": 45.9}}, "structure": {"cell": {"a": 28.636, "b": 4.907, "c": 16.921, "beta": 91.47}, "sites": [["Ba", "2a", 0, 0, 0], ["Ba", "4i", 0.1181, 0, 0.163], ["Ba", "4i", 0.1553, 0, 0.9027], ["Ba", "4i", 0.2431, 0, 0.7082], ["Ba", "4i", 0.3543, 0, 0.4615], ["Ba", "4i", 0.4897, 0, 0.632], ["Cd", "4i", 0.0942, 0, 0.6895], ["Cd", "4i", 0.1214, 0, 0.3924], ["Cd", "4i", 0.2988, 0, 0.9594], ["Cd", "4i", 0.4406, 0, 0.1568], ["Bi", "4i", 0.0084, 0, 0.7902], ["Bi", "4i", 0.0586, 0, 0.524], ["Bi", "4i", 0.2271, 0, 0.4556], ["Bi", "4i", 0.2417, 0, 0.1153], ["Bi", "4i", 0.3518, 0, 0.2574], ["Bi", "4i", 0.3648, 0, 0.692], ["Bi", "4i", 0.4065, 0, 0.986]], "relaxed_in": "r²SCAN+rVV10", "starting_structure": "a calculated one from the Materials Project"}, "ground_state": {"method": "r²SCAN+rVV10", "program": "our DFT code", "energy_above_hull_meV_per_atom": 1, "magnetic_order": "none"}, "notes_on_the_results": {"notes": ["The remaining notes are on the crystal's structure and ground state.", "Spin–orbit coupling takes the ground state's density of states at the Fermi level from 0.12 to 0.08 per eV per atom."]}, "run_times": {"this_property": ["Our DFT code, r²SCAN+rVV10 single point with Bader charges (33 atoms, 80 k-points): 2.6 min on 16 vCPUs (Intel Xeon)."]}}